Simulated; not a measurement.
{"formula": "Li2SO4·H2O", "space_group": "P2_1", "property": "relaxed structure and ground state", "method": {"name": "optB86b-vdW", "program": "VASP 6.6.1", "in_general": "The crystal is relaxed with density functional theory in VASP, a plane-wave PAW code, using optB86b-vdW, a nonlocal van der Waals functional, with spin. DFT starts from a learned potential's guess (PET-MAD or PET-OMat) where that lies near the starting structure, and from the starting structure too where the guess goes far. A few collinear magnetic orders are tried wherever a moment survives, and the relaxation keeps the starting symmetry unless such an order lowers it. All this is at 0 K, for perfectly ordered crystals, without zero-point energy, spin–orbit coupling or a Hubbard U. VASP gives the energies, forces and stresses, and our own optimiser moves the atoms and the cell, with the stress corrected for the finite cutoff."}, "values": {"volume_Å3_per_atom": 10.27, "density_g_per_cm3": 2.07, "formation_energy_eV_per_atom": -1.709, "band_gap_eV": 5.8, "least_direct_gap_eV": 5.81, "magnetic_order": "none"}, "structure": {"cell": {"a": 5.466, "b": 4.819, "c": 8.153, "beta": 107.04}, "sites": [["Li", "2a", 0.0581, 0, 0.3952], ["Li", "2a", 0.1972, 0.5072, 0.0087], ["H", "2a", 0.4738, 0.9072, 0.3143], ["H", "2a", 0.4962, 0.6505, 0.5463], ["S", "2a", 0.2111, 0.0086, 0.7923], ["O", "2a", 0.0565, 0.1183, 0.6217], ["O", "2a", 0.1092, 0.1267, 0.9291], ["O", "2a", 0.1842, 0.6993, 0.7912], ["O", "2a", 0.4145, 0.9751, 0.4099], ["O", "2a", 0.4828, 0.09, 0.824]], "relaxed_in": "optB86b-vdW", "starting_structure": "a measured one from the Crystallography Open Database", "before_relaxation": {"space_group": "P2_1", "cell": {"a": 5.454, "b": 4.857, "c": 8.173, "beta": 107.37}, "sites": [["Li", "2a", 0.0609, 0, 0.3943], ["Li", "2a", 0.1967, 0.5103, 0.0062], ["H", "2a", 0.4673, 0.9042, 0.3082], ["H", "2a", 0.4955, 0.643, 0.5634], ["S", "2a", 0.2076, 0.0134, 0.7922], ["O", "2a", 0.0662, 0.1273, 0.6217], ["O", "2a", 0.1003, 0.1364, 0.9217], ["O", "2a", 0.169, 0.7148, 0.7896], ["O", "2a", 0.4127, 0.9854, 0.397], ["O", "2a", 0.478, 0.0844, 0.8297]]}}, "measured": ["Measured at an unlisted temperature: a = 5.454 Å, b = 4.857 Å, c = 8.173 Å and β = 107.37° (Smith et al., The Journal of Chemical Physics, 1968; COD 1008190). The relaxed volume is 0.6% smaller. In the measured cell, the relaxed fractional coordinates put every atom but H within 0.11 Å of its measured place, and every H within 0.16 Å. A measured place of H is often rough, above all where it was found with X-rays, which hardly see H and put it too near the atom that it is bonded to."], "notes_on_the_results": {"notes": ["Relaxed Li₂SO₄·H₂O: space group P2_1, 20 atoms in the primitive cell, 10.27 Å³ per atom, 2.07 g/cm³", "Neighbours: Li1 and Li2 have 4 O at 1.92 to 1.98 Å [LiO₄ tetrahedron, angles 102 to 122°]. H1 and H2 have 1 O at 0.98 to 0.99 Å, and face 1 O at 1.90 to 1.95 Å (O–H···O 147 to 158°). S has 4 O (1 at 1.48 and 3 at 1.50 Å). O1, O2 and O3 have 1 S at 1.50 Å and 2 Li at 1.94 to 1.98 Å. O4 has 2 H at 0.98 and 0.99 Å (109° apart) and 1 Li at 1.92 Å. O5 has 1 S at 1.48 Å and 1 Li at 1.92 Å. The shortest Li–Li distance is 3.13 Å.", "Formation energy: −1.709 eV per atom, from bcc Li (space group Im-3m), H₂ molecules, orthorhombic S₈ (space group Fddd) and O₂ molecules.", "Magnetism: no moments survive from a start with parallel spins.", "Band gap (optB86b-vdW): 5.80 eV, indirect, from a point near k = (0, 0.43, 0) to Γ. The least direct gap is 5.81 eV, at Γ. Here k is in the reciprocal axes of the conventional cell."]}, "run_times": {"this_calculation": ["VASP, optB86b-vdW single point, 2 runs (20 atoms): 48 s (24 k-points, spin-polarised, light settings) and 66 s (90 k-points) on 32 vCPUs.", "The learned potential PET-OMat, finite-difference Hessian to precondition DFT's relaxation (20 atoms): 8 s on 4 vCPUs (AMD EPYC).", "VASP, optB86b-vdW relaxation (20 atoms, 24 k-points, 5 steps): 2.5 min on 32 vCPUs (Intel Xeon).", "VASP, optB86b-vdW single point with band energies (20 atoms, 48 k-points, bands at 128 k-points): 1.7 min on 32 vCPUs (Intel Xeon).", "Together these used 3.2 vCPU-hours."]}}